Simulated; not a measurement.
{"formula": "K3Zn2Cl2F5", "space_group": "I4/mmm", "property": "electric field gradients and quadrupole couplings", "method": {"name": "r²SCAN", "program": "dft", "known_error": "In our tests on 74 crystals, 83 quadrupole couplings of various elements lay typically 10% from the measured ones, and within 25% four times in five, though small ones can be far off."}, "notes": ["The gradients are for atoms at rest. Vzz is the tensor's principal value of largest size. A coupling is the size of eQVzz/h, for the isotope's tabulated quadrupole moment Q (Stone, IAEA, INDC(NDS)-0833, 2021). A site's number counts its element's sites in the structure's order.", "The remaining notes are on the crystal's structure and ground state.", "The gap of a halide in r²SCAN is typically 25 to 35% too narrow, by our tests."], "values": {"sites": {"K1": {"Vzz_1e21_V_per_m2": 0.163, "asymmetry": 0.0, "isotope": "39K", "quadrupole_coupling_size_MHz": 0.237, "highest_NQR_line_MHz": 0.119}, "K2": {"Vzz_1e21_V_per_m2": 1.35, "asymmetry": 0.0, "isotope": "39K", "quadrupole_coupling_size_MHz": 1.97, "highest_NQR_line_MHz": 0.984}, "Zn": {"Vzz_1e21_V_per_m2": -2.44, "asymmetry": 0.0, "isotope": "67Zn", "quadrupole_coupling_size_MHz": 7.19, "highest_NQR_line_MHz": 2.16}, "Cl": {"Vzz_1e21_V_per_m2": 8.76, "asymmetry": 0.0, "Vzz_axis": "along c (towards a neighbouring Zn)", "isotope": "35Cl", "quadrupole_coupling_size_MHz": 17.3, "highest_NQR_line_MHz": 8.66}, "F1": {"Vzz_1e21_V_per_m2": 10.6, "asymmetry": 0.0}, "F2": {"Vzz_1e21_V_per_m2": 9.17, "asymmetry": 0.12}}}, "structure": {"cell": {"a": 4.189, "c": 22.896}, "sites": [["K", "2a", 0, 0, 0], ["K", "4e", 0, 0, 0.1661], ["Zn", "4e", 0, 0, 0.4131], ["Cl", "4e", 0, 0, 0.3092], ["F", "2b", 0, 0, 0.5], ["F", "8g", 0, 0.5, 0.0841]], "relaxed_in": "r²SCAN", "starting_structure": "a calculated one, made by putting other elements into a structure from the Materials Project or the Crystallography Open Database and relaxing it with the learned potential PET-OMat"}, "ground_state": {"method": "r²SCAN", "program": "dft", "energy_above_hull_meV_per_atom": 15, "magnetic_order": "none"}, "notes_on_the_results": {"notes": ["By Löwdin's projections, Cl's p orbital along the axis of Vzz holds 1.84 electrons, and the two across it 1.95 each on average. These counts move charge from anions to cations, so they compare only between sites with like neighbours, and to about 0.03 electron. In our tests an imbalance of under 0.2 electron followed the gradient poorly."]}, "run_times": {"this_property": ["r²SCAN single point with electric field gradients (12 atoms, 243 k-points): 13 s on 4 vCPUs (AMD EPYC).", "r²SCAN single point (12 atoms, 243 k-points): 17 s on 4 vCPUs (AMD EPYC).", "Together these used 2.0 vCPU-minutes."]}}